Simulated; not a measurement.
{"formula": "K3B6O10Br", "space_group": "R3m", "property": "relaxed structure and ground state", "method": {"name": "r²SCAN0", "program": "dft", "in_general": "The crystal is relaxed with density functional theory in a plane-wave PAW code, using r²SCAN0, a hybrid of r²SCAN with a quarter of exact exchange, with spin. DFT starts from a learned potential's guess (PET-MAD or PET-OMat) where that lies near the starting structure, and from the starting structure too where the guess goes far. A few collinear magnetic orders are tried wherever a moment survives, and the relaxation keeps the starting symmetry unless such an order lowers it. All this is at 0 K, for perfectly ordered crystals, without zero-point energy, spin–orbit coupling, a Hubbard U or long-range dispersion forces. Here r²SCAN relaxes each crystal first and searches its magnetic orders. r²SCAN0 then relaxes it again on a coarser k-mesh, and its energy is corrected to the usual mesh by the change that r²SCAN shows between the two. In HSE06, where we tested it, that leaves an error of about 2 meV per atom in an insulator, and up to 20 in a metal. Where both functionals give a crystal no moments and a gap of over 0.15 eV, and r²SCAN shows that the coarser mesh displaces its structure, that is corrected in the same way."}, "structure": {"cell": {"a": 10.063, "c": 8.826}, "sites": [["K", "9b", 0.1524, 0.8476, 0], ["B", "9b", 0.15, 0.85, 0.5533], ["B", "9b", 0.2462, 0.7538, 0.3354], ["O", "3a", 0, 0, 0.6625], ["O", "9b", 0.222, 0.778, 0.492], ["O", "18c", 0.1005, 0.4332, 0.2569], ["Br", "3a", 0, 0, 0.2216]], "relaxed_in": "r²SCAN0", "starting_structure": "a measured one from the Crystallography Open Database", "before_relaxation": {"space_group": "R3m", "cell": {"a": 10.125, "c": 8.869}, "sites": [["K", "9b", 0.1531, 0.8469, 0], ["B", "9b", 0.1499, 0.8501, 0.5553], ["B", "9b", 0.2463, 0.7537, 0.3378], ["O", "3a", 0, 0, 0.6652], ["O", "9b", 0.2218, 0.7782, 0.4939], ["O", "18c", 0.1006, 0.4331, 0.2584], ["Br", "3a", 0, 0, 0.2214]]}}, "values": {"volume_Å3_per_atom": 12.9, "density_g_per_cm3": 2.72, "formation_energy_eV_per_atom": -2.589, "band_gap_eV": 7.77, "least_direct_gap_eV": 7.77, "magnetic_order": "none"}, "measured": ["Measured at an unlisted temperature: a = 10.125 Å and c = 8.869 Å (Xia et al., Journal of Applied Crystallography, 2016; COD 2300613). The relaxed volume is 1.7% smaller. In the measured cell, the relaxed fractional coordinates put every atom within 0.02 Å of its measured place."], "notes_on_the_results": {"notes": ["Relaxed K₃B₆O₁₀Br: space group R3m, 20 atoms in the primitive cell, 12.90 Å³ per atom, 2.72 g/cm³", "Neighbours: K has 6 O (2 at 2.78, 2 at 2.79 and 2 at 2.84 Å) and 2 Br at 3.30 Å. B1 has 3 O (2 at 1.35 and 1 at 1.37 Å). B2 has 4 O (1 at 1.44, 2 at 1.45 and 1 at 1.52 Å). O1 has 3 B at 1.52 Å. O2 and O3 have 2 B at 1.35 to 1.45 Å (125 to 130° apart) and 2 K at 2.78 to 2.84 Å. Br has 6 K at 3.30 Å. The shortest K–B distance is 3.13 Å.", "Formation energy: −2.589 eV per atom, from bcc K (space group Im-3m), α-rhombohedral B (space group R-3m), O₂ molecules and solid Br₂ (space group Cmce).", "Magnetism: no moments.", "r²SCAN had relaxed the crystal to 13.08 Å³ per atom.", "Band gap (r²SCAN0): 7.77 eV, direct, at Γ. On this structure r²SCAN's gap is 6.01 eV, and direct."]}, "run_times": {"this_calculation": ["r²SCAN single point, 4 runs (20 atoms): from 6 s (3×3×3 k-mesh) to 19 s (54 k-points, spin-polarised) on 4 vCPUs (AMD EPYC), summing to 53 s.", "r²SCAN relaxation (20 atoms, 54 k-points, 5 steps): 6 s on 16 vCPUs (AMD EPYC).", "r²SCAN0 relaxation (20 atoms, 3×3×3 k-mesh, 6 steps): 27 s on 16 vCPUs (AMD EPYC).", "r²SCAN single point with band energies (20 atoms, 54 k-points, bands at 44 k-points): 6 s on 16 vCPUs (AMD EPYC).", "r²SCAN single point with band energies (20 atoms, 54 k-points, bands at 3 k-points): 8 s on 4 vCPUs (AMD EPYC).", "r²SCAN0 single point (20 atoms, 3×3×3 k-mesh): 12 s on 16 vCPUs (AMD EPYC).", "Together these used 18 vCPU-minutes."]}}